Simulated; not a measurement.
{"formula": "PbCrO4", "space_group": "P2_1/c", "property": "band gap", "method": {"name": "HSE06, without phonons or spin–orbit coupling, but for the values that name the coupling", "program": "dft", "known_error": "We have no test on chromates, and in our tests on 35 oxides of other early transition metals with wide gaps, HSE06 lay 1.0 eV above the measured edge of absorption on average."}, "notes": ["The chromate ion also absorbs light below this gap, by an excitation within the ion, so the gap is no edge of absorption.", "HSE06's band edges were sought on its k-mesh, at points where the ground state's bands lie at or near their edges, and where its own levels pointed to a narrower gap. So a place that symmetry doesn't fix is usually taken from those bands, and is only rough.", "The change that spin–orbit coupling makes to the gap is from HSE06 made self-consistent with it.", "Coordinates of k are in the reciprocal axes of the conventional cell."], "values": {"band_gap_eV": 2.85, "gap_type": "indirect", "valence_top_at": "near k = (0.45, 0, −0.29)", "conduction_bottom_at": "zone-boundary point k = (0.5, 0, 0)", "least_direct_gap_eV": 2.94, "least_direct_gap_at": "near k = (0.48, 0.01, −0.17)", "band_gap_with_spin_orbit_eV": 2.76, "least_direct_gap_with_spin_orbit_eV": 2.85}, "measured": ["The measured band gap is 2.3 eV, at room temperature, by optical absorption, on a natural crystal, taken here to be of the form with space group P2_1/c (Bandiello et al., arXiv:1111.3765, 2011).", "The measured optical gap is 2.3 eV, at room temperature, by optical absorption, on a natural crystal, taken here to be of the form with space group P2_1/c (Bandiello et al., arXiv:1111.3765, 2011).", "A measured gap includes the effects of vibrations and of spin–orbit coupling, which usually narrow it, and an optical one is lower again by the exciton's binding. Where the gap is indirect, a value that isn't said to be direct or indirect may be the lowest direct gap.", "A measured optical gap includes the effect of vibrations, which usually narrow it, by as much as 1 eV in the widest gaps. The exciton's binding lowers it too, and only some calculations include that. It can lie above a calculated one where the gap is indirect or forbidden, or where it is read from a Tauc plot, which depends on the kind of transition that is assumed.", "Measured: band gap 2.3 eV (monazite, monoclinic P21/n, optical absorption).", "Measured: band gap 2.3 eV."], "structure": {"cell": {"a": 6.804, "b": 7.437, "c": 8.741, "beta": 127.17}, "sites": [["Pb", "4e", 0.1803, 0.1406, 0.2825], ["Cr", "4e", 0.3206, 0.6649, 0.2013], ["O", "4e", 0.1436, 0.6556, 0.6268], ["O", "4e", 0.1937, 0.509, 0.2486], ["O", "4e", 0.3472, 0.5995, 0.0333], ["O", "4e", 0.3983, 0.2114, 0.1125]], "relaxed_in": "r²SCAN", "starting_structure": "a measured one from the Crystallography Open Database"}, "ground_state": {"method": "r²SCAN", "program": "dft", "energy_above_hull_meV_per_atom": 0, "band_gap_eV": 2.06, "band_gap_with_spin_orbit_eV": 1.99, "magnetic_order": "none"}, "notes_on_the_results": {"notes": ["At their nearest, the two edges' k-points lie 0.30 Å⁻¹ apart."]}, "run_times": {"this_property": ["HSE06 single point with band energies, 2 runs (24 atoms): 20 s (12 k-points, bands at 3 k-points) and 48 s (36 k-points, bands at 6 k-points) on 16 vCPUs (AMD EPYC).", "HSE06+SOC single point with band energies (24 atoms, 12 k-points, bands at 3 k-points): 1.8 min on 32 vCPUs (AMD EPYC).", "Together these used 74 vCPU-minutes."]}}